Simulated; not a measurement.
{"formula": "RaLa2Cr2TiO9", "space_group": "Cmmm", "property": "orbital make-up of the electronic states", "method": {"name": "r²SCAN+U (U = 1 eV on Cr and 1.4 eV on Ti), with Löwdin's projections of the states", "program": "our DFT code", "known_error": "In our tests on eleven compounds of Cr to Ni, VASP's U, which acts on other orbitals than our DFT code's, gave the d states 1 to 9 points more of the valence edge, in one made the lowest empty state another band's, and moved the d states' centre up by up to 0.4 eV and the anion's p down by up to 0.6 in the five where those were compared, while another choice of orbitals often changes a share by 10 to 60% of itself."}, "notes": ["Our DFT code projects the states on free atoms' orbitals, made orthogonal by Löwdin's method, and our own script averages over energy, so counts and shares are approximate.", "A shell's centre is the mean energy of the middle 80% of its filled states, over all its element's atoms, and its marks are the means around their 10% and 90% points. Its count includes its share of the bonds, so a formally empty shell has one too.", "What a shell has below the lowest energy that is counted, as in the 2s bands of N, O and F, is left out, so its count can be short.", "Energies are from the valence-band top, and states are counted down to −12 eV. A shell may have gaps between its marks, so its centre is a mean and needn't be a level. Weight in a distant band can pull a mark far out, and the centre too.", "The U lowers the filled states of the shell that it acts on and raises the empty ones, so these figures depend on its size.", "The shares of the highest filled and the lowest empty state are means over any states that are degenerate with them. Those within 0.3 eV can differ, since a flatter band nearby can outweigh that state.", "The rest of the states lies in shells that aren't named, such as most elements' outer s, or in no orbital, as between the atoms. Most metals' empty p shells aren't projected on, so their neighbours' counts and shares take in part of that weight.", "The empty d shell of Ra is projected on for the shares, and not for the counts.", "The d shells of Ra and La are wide enough to take in part of the neighbours' states, so their weight in the filled states can be too high.", "The f shell of La is empty in the free atom, so its count is mixed in from other states, and its weight in the filled states depends much on the projection.", "r²SCAN puts the empty f levels of La too low, so their share of the lowest empty states can be too high.", "The values leave out spin–orbit coupling.", "The remaining notes are on the crystal's structure and ground state.", "Nearly all the compounds of Ra from which the hull is built are copies of like elements' compounds, so a missing competing phase is likelier than usual.", "In our tests on oxides, the gap in r²SCAN with a U missed measured ones by 0.5 eV on average, and was about as often too wide as too narrow.", "r²SCAN+U can choose the wrong magnetic order, or give one to a crystal that really has none."], "values": {"filled_shells": {"La 5d": {"electrons_per_atom": 1.1, "centre_eV": -3.47, "lower_mark_eV": -5.1, "upper_mark_eV": -1.2}, "La 4f": {"electrons_per_atom": 0.2, "centre_eV": -2.44, "lower_mark_eV": -4.6, "upper_mark_eV": -0.8}, "Cr 3d": {"electrons_per_atom": 4.1, "centre_eV": -2.34, "lower_mark_eV": -4.8, "upper_mark_eV": -0.2}, "Ti 3d": {"electrons_per_atom": 1.9, "centre_eV": -4.14, "lower_mark_eV": -5.4, "upper_mark_eV": -2.1}, "O 2p": {"electrons_per_atom": 5.0, "centre_eV": -3.11, "lower_mark_eV": -5.0, "upper_mark_eV": -1.3}}, "shares_within_0.3_eV_of_the_valence_band_top_percent": {"Cr 3d": 58, "O 2p": 35, "La 5d": 3, "La 4f": 1, "Ti 3d": 1, "Ra 6d": 1, "the rest": 2}, "shares_within_0.3_eV_of_the_conduction_band_bottom_percent": {"Ti 3d": 77, "O 2p": 11, "Cr 3d": 4, "La 5d": 3, "La 4f": 3, "Ra 6d": 1, "the rest": 1}, "shares_of_the_highest_filled_state_percent": {"Cr 3d": 58, "O 2p": 36, "La 5d": 3, "La 4f": 1, "the rest": 2}, "shares_of_the_lowest_empty_state_percent": {"Ti 3d": 81, "O 2p": 10, "Cr 3d": 4, "La 5d": 3, "La 4f": 2, "the rest": 1}}, "structure": {"cell": {"a": 5.617, "b": 16.598, "c": 3.929}, "sites": [["Ra", "2a", 0, 0, 0], ["La", "4i", 0, 0.3287, 0], ["Cr", "4j", 0, 0.168, 0.5], ["Ti", "2c", 0.5, 0, 0.5], ["O", "2b", 0.5, 0, 0], ["O", "4f", 0.25, 0.25, 0.5], ["O", "4i", 0, 0.1755, 0], ["O", "8q", 0.2345, 0.4124, 0.5]], "relaxed_in": "r²SCAN+U (U = 1 eV on Cr and 1.4 eV on Ti)", "starting_structure": "a guess, made by putting other elements into another crystal's structure, with its cell estimated from like compounds, by learned potentials and a fit to DFT's volumes"}, "ground_state": {"method": "r²SCAN+U", "program": "our DFT code", "energy_above_hull_meV_per_atom": 26, "magnetic_order": "antiferromagnetic"}, "run_times": {"this_property": ["Our DFT code, r²SCAN+U single point with density of states, 2 runs (30 atoms, 100 k-points, 847-point k-mesh for the density of states, spin-polarised): 2.4 to 2.9 min each on 16 vCPUs (Intel Xeon).", "Of these, the runs added for the analysis of the shells (methods run: r²SCAN+U) used 47 vCPU-minutes.", "Of these, the runs added for the analysis of the band edges (methods run: r²SCAN+U) used 38 vCPU-minutes.", "A calculation may also rest on runs that weren't added for it."]}}